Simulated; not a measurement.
{"material": "P6₃/mmc Hf(0001) on I4/mcm Zr₂Ni(101)", "family": "joints between two conductors", "design": {"substrate": "Zr2Ni", "film": "Hf", "fit": 1}, "method": "One abrupt interface between two stoichiometric slabs in vacuum, at 0 K, with the film strained to the substrate. Indices are on the axes of each space group's standard setting. Each crystal was relaxed beforehand in r²SCAN+rVV10 in VASP. The learned potential PET-MAD ranked its faces and endings, and with D3 chose the arrangement, and but for magnetic metals and some other magnets set the film's thinning and inner displacements and each slab's far face, which DFT holds as they are. r²SCAN+rVV10 in our DFT code (PAW, 480 eV, dipole correction) relaxed up to 6 Å on each side of the interface, and the same atoms of each slab alone, for up to three pairs of endings. The values are those of the pair with the highest work of separation less the cost of its two cuts, which is the potential's less what the bare slabs gain in DFT.", "check_against_measurements": {"summary": "The works were compared with published values for 30 pairs. The 6 pairs of solid elements, whose values rest on estimated surface energies, were 0.27 J/m² off (root mean square), but the 24 of a metal on a carbide, nitride or boride, mostly measured as liquid drops and then raised by 28% (the median by which the solid metals' calculated surface energies exceed their liquids' measured surface tensions), were 1.3 J/m² too high on average, and their differences hardly beat predicting none (1.15 against 1.26 J/m²). The work functions of 41 faces, nearly all of elements, were 0.31 eV off, and 0.11 eV too low on average. Works between other compounds, and the distance, are unchecked. About a fifth of the library was added after this comparison: most of its magnets, ordered alloys and semimetals, every crystal of over 24 atoms, and those with Pr, Nd or a noble gas.", "properties": {"work of separation": {"bar": "missed, with an error in a change of 1.18 J/m², against a bar of 0.45 and 1.44 for predicting no change", "least_change_taken_as_resolved": "1.45 J/m²"}, "contact potential": {"bar": "missed, with an error in a change of 0.41 eV, against a bar of 0.30 and 0.82 for predicting no change", "least_change_taken_as_resolved": "0.45 eV"}}}, "warnings": ["Nothing tests how far the two crystals would react in time, or whether this interface could be grown. Other faces, endings or oxygen contents can give very different values."], "substrate": {"formula": "Zr2Ni", "space_group": "I4/mcm", "lattice_lengths_A": [6.451, 6.451, 5.235], "face": "(101)", "cells_in_the_ending": 1, "outer_planes_before_relaxing": "Zr, Ni at 0.3 Å, Zr at 0.7 Å, Zr at 2.0 Å", "on_the_relaxed_bare_face": "each element's outermost atom lies at a depth of 0.0 Å for Zr and 0.4 Å for Ni", "bare_work_function_eV": 3.6}, "film": {"formula": "Hf", "space_group": "P6_3/mmc", "lattice_lengths_A": [3.183, 3.183, 5.022], "face": "(0001)", "cells_in_the_ending": 1, "outer_planes_before_relaxing": "Hf, Hf at 2.5 Å", "note": "The lattice lengths are the unstrained crystal's, and the bare levels the strained film's.", "bare_work_function_eV": 4.58}, "fit": "12 cells of Hf(0001) on 4 of Zr₂Ni(101), with [11-20] along [010], in 107.2 Å² and 132 atoms; the film is strained by +1.3% and +0.5% in the plane and −0.3% along its normal", "values": {"work_of_separation_J_per_m2": 3.41, "shortest_distance_across_A": 2.54, "contact_potential_eV": 0.98}, "standard_errors": {}, "definitions": {"work_of_separation_J_per_m2": "The energy to part the interface into two relaxed slabs, with the film still strained.", "shortest_distance_across_A": "The shortest distance between an atom of the substrate and one of the film.", "contact_potential_eV": "The film's work function less the substrate's, on the bare faces that join."}, "search": ["the learned potential PET-MAD, with D3's dispersion, relaxed 32 placings, and has a work of separation of 3.64 J/m² for this one", "Zr₂Ni ends, before relaxing and in one cell of its face, in Zr, Ni at 0.3 Å, Zr at 0.7 Å, Zr at 2.0 Å", "Hf ends, before relaxing and in one cell of its face, in Hf, Hf at 2.5 Å"], "other_endings": [], "bonding": "shortest distance across 2.54 Å (Hf–Ni, the film's atom first); contacts within 1.17 times their covalent radii and 0.7 Å of both atoms' shortest: Hf–Ni 9.3 per nm² at 2.54–3.22 Å, Hf–Zr 17.7 per nm² at 2.70–3.35 Å", "structure": {"cell_A": [[-3.956, 5.095, 0.0], [-13.124, -10.19, 0.0], [0.0, 0.0, 35.84]], "symbols": "Zr Ni Zr Zr Ni Zr Zr Ni Zr Zr Ni Zr Zr Ni Zr Zr Ni Zr Zr Ni Zr Zr Ni Zr Zr Ni Zr Zr Ni Zr Zr Ni Zr Zr Ni Zr Zr Ni Zr Zr Ni Zr Zr Ni Zr Zr Ni Zr Zr Ni Zr Zr Ni Zr Zr Ni Zr Zr Ni Zr Zr Ni Zr Zr Ni Zr Zr Ni Zr Zr Ni Zr Hf Hf Hf Hf Hf Hf Hf Hf Hf Hf Hf Hf Hf Hf Hf Hf Hf Hf Hf Hf Hf Hf Hf Hf Hf Hf Hf Hf Hf Hf Hf Hf Hf Hf Hf Hf Hf Hf Hf Hf Hf Hf Hf Hf Hf Hf Hf Hf Hf Hf Hf Hf Hf Hf Hf Hf Hf Hf Hf Hf", "substrate_atoms": 72, "positions_from_the_learned_potential_A": [[-7.17, -0.23, 6.53], [-11.15, -4.69, 6.85], [-9.89, -2.26, 7.13], [-7.34, -2.94, 8.43], [-6.04, -0.6, 8.76], [-9.93, -4.95, 9.1], [-9.9, -2.28, 10.45], [-7.28, -1.57, 10.82], [-7.25, -4.29, 11.17], [-9.89, -4.97, 12.49], [-8.53, -2.6, 12.84], [-5.9, -1.87, 13.22], [-7.13, -4.37, 14.5], [-9.77, -3.61, 14.89], [-8.43, -1.28, 15.21], [-5.88, -1.93, 16.6], [-10.92, -4.66, 17.11], [-8.27, -4.01, 17.11], [-1.91, -0.23, 6.53], [-9.85, 0.41, 6.85], [-4.63, -2.26, 7.13], [-6.03, 2.16, 8.43], [-0.78, -0.6, 8.76], [-8.63, 0.15, 9.1], [-4.64, -2.28, 10.45], [-2.02, -1.57, 10.82], [-5.94, 0.8, 11.17], [-8.58, 0.12, 12.48], [-3.31, -2.56, 12.87], [-4.67, 3.28, 13.23], [-5.87, 0.81, 14.51], [-8.51, 1.49, 14.86], [-3.32, -1.08, 15.27], [-4.74, 3.38, 16.71], [-9.72, 0.28, 17.02], [-7.19, 1.11, 17.01], [-13.73, -5.33, 6.53], [-4.59, 0.41, 6.85], [-3.32, 2.84, 7.13], [-13.9, -8.03, 8.43], [-12.6, -5.69, 8.76], [-3.37, 0.15, 9.1], [-3.34, 2.82, 10.45], [-13.84, -6.66, 10.82], [-0.68, 0.8, 11.17], [-3.33, 0.17, 12.49], [-2.03, 2.59, 12.84], [-12.52, -6.91, 13.2], [-0.68, 0.86, 14.47], [-3.32, 1.67, 14.84], [-15.14, -6.15, 15.23], [-12.45, -6.84, 16.59], [-4.53, 0.75, 16.99], [-2.01, 1.47, 16.99], [-8.47, -5.33, 6.53], [-16.41, -4.69, 6.85], [-11.19, -7.35, 7.13], [-12.6, -2.94, 8.43], [-7.34, -5.69, 8.76], [-15.19, -4.95, 9.1], [-11.21, -7.37, 10.45], [-8.59, -6.66, 10.82], [-12.5, -4.29, 11.17], [-15.17, -4.92, 12.46], [-9.88, -7.65, 12.86], [-11.18, -1.92, 13.21], [-12.45, -4.3, 14.55], [-11.22, -8.59, 14.84], [-9.77, -6.29, 15.28], [-11.09, -2.13, 16.61], [-12.59, -9.53, 17.01], [-13.83, -3.83, 17.0], [-1.54, -0.07, 29.31], [-3.25, 0.64, 26.9], [-1.54, -0.07, 24.35], [-3.28, 0.61, 21.83], [-1.5, -0.09, 19.42], [-4.72, -0.5, 29.31], [-6.42, 0.22, 26.9], [-4.72, -0.5, 24.35], [-6.44, 0.19, 21.8], [-4.77, -0.52, 19.19], [-3.52, 2.48, 29.31], [-5.22, 3.19, 26.9], [-3.52, 2.47, 24.35], [-5.2, 3.19, 21.9], [-3.51, 2.44, 19.41], [-6.69, 2.05, 29.31], [-4.44, -2.33, 26.9], [-6.69, 2.05, 24.35], [-4.45, -2.3, 21.84], [-6.63, 2.13, 19.52], [-5.91, -3.47, 29.31], [-7.62, -2.75, 26.9], [-5.91, -3.47, 24.35], [-7.59, -2.73, 21.84], [-5.82, -3.5, 19.29], [-9.09, -3.89, 29.31], [-10.8, -3.18, 26.9], [-9.09, -3.89, 24.35], [-10.86, -3.13, 21.9], [-9.23, -3.86, 19.63], [-7.89, -0.92, 29.31], [-9.6, -0.21, 26.9], [-7.89, -0.92, 24.35], [-9.57, -0.22, 21.8], [-7.95, -1.1, 18.98], [-11.07, -1.34, 29.31], [-8.82, -5.73, 26.9], [-11.07, -1.35, 24.35], [-8.85, -5.76, 21.85], [-11.1, -1.23, 19.41], [-10.29, -6.86, 29.31], [-12.0, -6.15, 26.9], [-10.29, -6.87, 24.35], [-11.97, -6.15, 21.79], [-10.21, -6.75, 19.02], [-13.46, -7.29, 29.31], [-15.17, -6.58, 26.9], [-13.47, -7.29, 24.35], [-15.15, -6.57, 21.82], [-13.48, -7.35, 19.38], [-12.27, -4.32, 29.31], [-13.97, -3.6, 26.9], [-12.27, -4.32, 24.35], [-14.0, -3.58, 21.82], [-12.23, -4.32, 19.35], [-15.44, -4.74, 29.31], [-13.19, -9.12, 26.9], [-15.44, -4.74, 24.35], [-13.2, -9.13, 21.84], [-15.48, -4.78, 19.33]], "relaxed_positions_A": [[-7.17, -0.23, 6.53], [-11.15, -4.69, 6.85], [-9.89, -2.26, 7.13], [-7.34, -2.94, 8.43], [-6.04, -0.6, 8.76], [-9.93, -4.95, 9.1], [-9.9, -2.28, 10.45], [-7.28, -1.57, 10.82], [-7.25, -4.29, 11.17], [-9.89, -4.95, 12.46], [-8.52, -2.59, 12.84], [-5.88, -1.86, 13.21], [-7.11, -4.38, 14.48], [-9.73, -3.65, 14.9], [-8.39, -1.32, 15.21], [-5.9, -1.96, 16.6], [-10.83, -4.71, 17.08], [-8.22, -4.14, 17.14], [-1.91, -0.23, 6.53], [-9.85, 0.41, 6.85], [-4.63, -2.26, 7.13], [-6.03, 2.16, 8.43], [-0.78, -0.6, 8.76], [-8.63, 0.15, 9.1], [-4.64, -2.28, 10.45], [-2.02, -1.57, 10.82], [-5.94, 0.8, 11.17], [-8.58, 0.14, 12.48], [-3.29, -2.54, 12.88], [-4.66, 3.32, 13.23], [-5.89, 0.83, 14.51], [-8.52, 1.51, 14.86], [-3.35, -1.08, 15.35], [-4.72, 3.46, 16.71], [-9.69, 0.25, 16.96], [-7.21, 1.11, 17.01], [-13.73, -5.33, 6.53], [-4.59, 0.41, 6.85], [-3.32, 2.84, 7.13], [-13.9, -8.03, 8.43], [-12.6, -5.69, 8.76], [-3.37, 0.15, 9.1], [-3.34, 2.82, 10.45], [-13.84, -6.66, 10.82], [-0.68, 0.8, 11.17], [-3.34, 0.18, 12.5], [-2.03, 2.62, 12.86], [-12.52, -6.88, 13.19], [-0.72, 0.88, 14.47], [-3.35, 1.7, 14.85], [-15.13, -6.1, 15.27], [-12.44, -6.8, 16.54], [-4.57, 0.83, 17.03], [-2.06, 1.52, 17.0], [-8.47, -5.33, 6.53], [-16.41, -4.69, 6.85], [-11.19, -7.35, 7.13], [-12.6, -2.94, 8.43], [-7.34, -5.69, 8.76], [-15.19, -4.95, 9.1], [-11.21, -7.37, 10.45], [-8.59, -6.66, 10.82], [-12.5, -4.29, 11.17], [-15.18, -4.89, 12.47], [-9.86, -7.64, 12.85], [-11.14, -1.93, 13.19], [-12.42, -4.29, 14.53], [-11.21, -8.58, 14.84], [-9.74, -6.32, 15.22], [-11.02, -2.2, 16.63], [-12.58, -9.38, 16.98], [-13.8, -3.79, 17.01], [-1.56, -0.09, 29.25], [-3.27, 0.63, 26.85], [-1.56, -0.09, 24.29], [-3.29, 0.6, 21.79], [-1.52, -0.1, 19.39], [-4.73, -0.51, 29.25], [-6.44, 0.2, 26.85], [-4.74, -0.51, 24.29], [-6.46, 0.15, 21.75], [-4.73, -0.54, 19.15], [-3.54, 2.46, 29.25], [-5.24, 3.17, 26.85], [-3.54, 2.46, 24.29], [-5.23, 3.17, 21.87], [-3.56, 2.43, 19.42], [-6.71, 2.04, 29.25], [-4.46, -2.35, 26.85], [-6.71, 2.03, 24.29], [-4.47, -2.32, 21.82], [-6.66, 2.09, 19.51], [-5.93, -3.48, 29.25], [-7.64, -2.77, 26.85], [-5.93, -3.49, 24.29], [-7.6, -2.75, 21.8], [-5.84, -3.52, 19.3], [-9.11, -3.91, 29.25], [-10.82, -3.2, 26.85], [-9.11, -3.91, 24.29], [-10.91, -3.14, 21.87], [-9.24, -3.84, 19.62], [-7.91, -0.94, 29.25], [-9.62, -0.22, 26.85], [-7.91, -0.94, 24.29], [-9.58, -0.26, 21.76], [-7.95, -1.09, 18.96], [-11.09, -1.36, 29.25], [-8.84, -5.74, 26.85], [-11.09, -1.36, 24.29], [-8.86, -5.78, 21.83], [-11.12, -1.24, 19.41], [-10.31, -6.88, 29.25], [-12.02, -6.17, 26.85], [-10.31, -6.88, 24.29], [-11.97, -6.15, 21.75], [-10.22, -6.73, 19.05], [-13.48, -7.31, 29.25], [-15.19, -6.59, 26.85], [-13.49, -7.31, 24.29], [-15.15, -6.59, 21.77], [-13.46, -7.37, 19.34], [-12.29, -4.33, 29.25], [-13.99, -3.62, 26.85], [-12.29, -4.34, 24.29], [-14.03, -3.61, 21.76], [-12.21, -4.36, 19.32], [-15.46, -4.76, 29.25], [-13.21, -9.14, 26.85], [-15.46, -4.76, 24.29], [-13.2, -9.16, 21.79], [-15.51, -4.91, 19.23]], "largest_force_eV_per_A": 0.066}, "run_times": ["structure search with the learned potential PET-MAD and D3 (132 atoms): 165 s on 16 vCPUs (Intel Xeon).", "r²SCAN+rVV10 relaxation of a slab in our DFT code, 3 runs (60 to 132 atoms): 161 to 1,326 s each on 16 vCPUs (AMD EPYC).", "r²SCAN+rVV10 single point of a slab in our DFT code, 3 runs (60 to 132 atoms): 88 to 730 s each on 16 vCPUs (AMD EPYC)."]}